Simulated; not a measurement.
{"formula": "Hf0.75Sn0.25O2", "space_group": "P2_1/c", "property": "random alloy", "of": {"alloy": "Hf1-xSnxO2", "x": 0.25}, "method": {"name": "r²SCAN on a special quasirandom cell of 120 atoms, at 0 K and without the entropy of mixing; the gap is HSE06's without spin–orbit coupling, self-consistent on one k-point, plus what a dense mesh adds in the end members, and with degenerate band edges averaged", "program": "The DFT code, and icet 4.0 for the arrangement", "known_error": "In our tests on crystals other than halides to which it gave 4 to 6 eV, HSE06 missed 14 measured band gaps by 0.4 eV on average, nearly always too narrow, and 28 edges of absorption by as much, either way."}, "notes": ["The distances are means over each shared site's 7 nearest atoms.", "The formation energy is relative to hcp Hf, grey Sn and O₂ molecules."], "caution": "Some of these results are doubtful; see the notes after them.", "values": {"band_gap_eV": 5.01, "band_gap_with_spin_orbit_eV": 5.01, "gap_type": null, "valence_top_at": "Γ", "conduction_bottom_at": "Γ", "bowing_at_this_x_eV": null, "end_members_gaps_in_this_structure_eV": {"HfO2": 5.69}, "mixing_energy_meV_per_atom": 34.9, "interaction_parameter_eV_per_shared_site": 0.559, "formation_energy_eV_per_atom": -3.28, "density_g_per_cm3": 9.31, "volume_Å3_per_atom": 11.63, "volume_above_vegards_law_percent": -0.2, "mean_nearest_neighbour_distances_Å": {"Hf–O": 2.15, "Sn–O": 2.16}}, "structure": {"cell": {"a": 5.129, "b": 5.106, "c": 5.379, "beta": 97.93}, "sites": [[{"Hf": 0.75, "Sn": 0.25}, "4e", 0.2292, 0.034, 0.2935], ["O", "4e", 0.0531, 0.7473, 0.5404], ["O", "4e", 0.4345, 0.1897, 0.6335]], "relaxed_in": "r²SCAN", "starting_structure": "one between the relaxed HfO2 and SnO2, both begun in the structure of HfO2, which is a measured one from the Crystallography Open Database"}, "ground_state": {"method": "r²SCAN", "program": "dft", "energy_above_hull_meV_per_atom": 39}, "notes_on_the_results": {"notes": ["The direct and indirect gaps are too close to tell which is the smaller.", "The bowing has no value, since the end members' structures differ too much. Taken as they stand, the gaps would give 2.18 eV.", "That figure is of the gap at Γ, which is 6.18 eV in HfO2 and 3.13 in SnO2.", "In the form that it relaxes to, SnO2 has a gap of 3.13 eV.", "SnO2 relaxes far from this structure, into space group Pbcn, and the mixing energy and Vegard's law are taken from that form.", "Among measured and predicted phases the hull is of HfO2 (P2_1/c) and SnO2 (P4_2/mnm), and lies 4 meV per atom below those end members.", "The structure is the supercell's average, in HfO2's symmetry, and the atoms lie up to 0.17 Å from its sites. A learned potential took the relaxation's first steps, and DFT finished it.", "Another structure of this formula, one from the Materials Project in space group P2, lies 5 meV per atom below the crystal. That structure has a formation energy of −3.285 eV per atom and 12.2 Å³ per atom, and is listed with 12 atoms in its primitive cell. On its own mesh of k-points, that structure's gap is 4.4 eV in r²SCAN."]}, "run_times": {"this_property": ["r²SCAN single point, 4 runs (12 atoms): from 9 s (48 k-points) to 20 s (280 k-points) on 4 vCPUs, summing to 54 s.", "r²SCAN relaxation (12 atoms, 72 k-points, 6 steps): 15 s on 4 vCPUs (Intel Xeon).", "r²SCAN single point with band energies (12 atoms, 72 k-points, bands at 147 k-points): 8 s on 16 vCPUs (Intel Xeon).", "r²SCAN single point with band energies, 3 runs (12 atoms, 72 k-points): from 9 s (bands at 10 k-points) to 12 s (bands at 11 k-points) on 4 vCPUs (Intel Xeon), summing to 32 s.", "r²SCAN+SOC single point with band energies (12 atoms, 48 k-points, bands at 15 k-points): 9 s on 16 vCPUs (Intel Xeon).", "The learned potential PET-MAD, first guess at the structure, which DFT may not use (12 atoms): 17 s on 4 vCPUs (AMD EPYC).", "r²SCAN single point, 3 runs (12 atoms): from 9 s (80 k-points) to 13 s (72 k-points, spin-polarised) on 4 vCPUs (AMD EPYC), summing to 33 s.", "r²SCAN relaxation, 4 runs (12 atoms): from 8 s (48 k-points, 2 steps) to 19 s (72 k-points, 10 steps) on 4 vCPUs (AMD EPYC), summing to 53 s.", "r²SCAN relaxation, 2 runs: 10 s (12 atoms, 256 k-points, 2 steps) and 2.2 min (120 atoms, 2×2×2 k-mesh, 7 steps) on 16 vCPUs (AMD EPYC).", "r²SCAN single point with band energies, 2 runs: 8 s (12 atoms, 72 k-points, bands at 134 k-points) and 33 s (120 atoms, 1 k-point, bands at 4 k-points) on 16 vCPUs (AMD EPYC).", "r²SCAN single point with band energies, 3 runs (12 atoms): from 6 s (10 k-points, bands at 6 k-points) to 7 s (72 k-points, bands at 14 k-points) on 4 vCPUs (AMD EPYC), summing to 19 s.", "The learned potential PET-MAD, relaxations of the shaken end members, with the choice of their supercell (120 atoms): 57 s on 4 vCPUs (AMD EPYC).", "HSE06 single point with band energies, 4 runs (12 atoms, bands at 6 k-points): from 14 s (40 k-points) to 18 s (10 k-points) on 16 vCPUs (AMD EPYC), summing to 67 s.", "icet and the learned potential PET-MAD, search for a special quasirandom structure, and its relaxation to start DFT from (120 atoms): 2.4 min on 4 vCPUs (AMD EPYC).", "r²SCAN+SOC single point with band energies, 2 runs (12 atoms, 10 k-points, bands at 6 k-points): 12 to 16 s each on 4 vCPUs (AMD EPYC).", "HSE06 single point with unfolded bands (120 atoms, 1 k-point, bands at 4 k-points): 75 min on 16 vCPUs (AMD EPYC).", "Together these used 22 vCPU-hours.", "Of these, the runs added for a random alloy's supercell (methods run: r²SCAN, a learned potential, HSE06, r²SCAN+SOC) used 22 vCPU-hours.", "A calculation may also rest on runs that weren't added for it.", "Its runs, timed or not, include those on its pure end members."]}}